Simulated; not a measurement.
{"formula": "CoPtP", "space_group": "F-43m", "property": "relaxed structure and formation energy", "method": {"name": "r²SCAN", "program": "our DFT code", "known_error": "On magnetic metals in our tests, it missed measured formation enthalpies by 0.08 eV per atom and volumes by 2% on average. Its competing phases and elements may have used any of our builds. Put on one zero, their energies agreed within 0.13 meV per atom in nine of ten, but about one magnetic run in fifty ended in another state."}, "notes": ["A learned potential took the relaxation's first steps, and DFT finished it. No distortion of lower symmetry was looked for, except any that an order of spins or orbitals brings, so the crystal may be unstable against one.", "The values with spin–orbit coupling rest on a further run, with no atom moved and the spins started along c. All the others leave it out. In our tests on six compounds, our DFT code and VASP differed by 0.01 eV per atom on average in the coupling's effect on the formation energy.", "The hull is built from a list of measured and predicted phases of these elements, in the same method. Most of those were relaxed by a learned potential and then loosely by DFT, which in a few left the potential's cell as it was.", "In our tests the cohesive energies of 22 transition metals missed by 0.4 eV per atom on average, and a compound carries its elements' errors in proportion.", "The states at the Fermi level are averaged over about 0.1 eV.", "r²SCAN puts the magnetic metals Cr, Fe and Co too low in energy beside many of their compounds, so one that has been made can seem unstable, most of all where that element is among its competing phases. In our tests, the formation energies of CoSb, Co₂P, Zr₂Co, HfCo₂, FeGe, FeSi and Cr₃Si lay about 0.1 to 0.2 eV per atom above measured ones, but those of Pt's alloys with Cr or Fe (CrPt₃, FePt, FePt₃ and Fe₃Pt) lay about as far below.", "r²SCAN can give a metal moments that are too large, or that the real one lacks, and can choose the wrong order."], "values": {"formation_energy_eV_per_atom": -0.408, "energy_above_hull_meV_per_atom": 64, "cohesive_energy_eV_per_atom": 5.01, "band_gap_eV": 0.0, "states_at_fermi_level_per_eV_per_atom": 0.33, "unenhanced_sommerfeld_coefficient_mJ_per_K2_per_mol_of_atoms": 0.78, "density_g_per_cm3": 11.71, "volume_Å3_per_atom": 13.48, "magnetic_order": "antiferromagnetic", "kind_of_order_is_decided_in_this_method": true, "net_moment_μB_per_formula_unit": 0.0, "formation_energy_with_spin_orbit_eV_per_atom": -0.395, "band_gap_with_spin_orbit_eV": 0.0, "states_at_fermi_level_with_spin_orbit_per_eV_per_atom": 0.34, "dimensions_of_bonding": 3, "is_polar": false, "nearest_neighbours_Å": {"Co–P": 2.36, "Pt–P": 2.36}, "neighbours": {"Co": "4 P at 2.36 Å and 6 Pt at 2.72 Å [CoP₄ tetrahedron]", "Pt": "4 P at 2.36 Å and 6 Co at 2.72 Å [PtP₄ tetrahedron]", "P": "4 Co at 2.36 Å and 4 Pt at 2.36 Å [PCo₄Pt₄ cube]"}, "shortest_distances_of_other_pairs_Å": {"Co–Co": 3.85, "Pt–Pt": 3.85}, "lowest_mixture_of_other_formulas": [{"formula": "Co2P", "space_group": "Fm-3m", "share_of_atoms": 0.5, "formation_energy_eV_per_atom": -0.455, "structure_is_by_analogy": true}, {"formula": "Pt5P2", "space_group": "C2/c", "share_of_atoms": 0.438, "formation_energy_eV_per_atom": -0.445, "structure_is_from": "the Materials Project"}, {"formula": "PtP2", "space_group": "Pa-3", "share_of_atoms": 0.062, "formation_energy_eV_per_atom": -0.794, "structure_is_from": "the Materials Project"}], "energy_above_that_mixture_meV_per_atom": 64}, "structure": {"cell": {"a": 5.448}, "sites": [["Co", "4a", 0, 0, 0], ["Pt", "4b", 0.5, 0.5, 0.5], ["P", "4c", 0.25, 0.25, 0.25]], "relaxed_in": "r²SCAN", "before_relaxation": {"source": "a calculated one from the Alexandria database", "space_group": "F-43m", "cell": {"a": 5.466}, "sites": [["Co", "4a", 0, 0, 0], ["Pt", "4b", 0.5, 0.5, 0.5], ["P", "4c", 0.25, 0.25, 0.25]]}}, "notes_on_the_results": {"notes": ["Through its 4 P, Co shares edges with 6 Pt, and corners with 12 Co (Co–P–Co 109°) and 4 Pt. Through its 4 P, Pt shares edges with 6 Co, and corners with 4 Co and 12 Pt (Pt–P–Pt 109°).", "The formation energy is relative to ferromagnetic fcc Co (lower in r²SCAN than its usual form), fcc Pt and black P (measured enthalpies usually start from red P or else from white P, which lies higher).", "Another structure of this formula, one built by analogy with a form of CoPdP, in space group P4/nmm, lies 14 meV per atom below the crystal. That structure has a formation energy of −0.422 eV per atom and 12.5 Å³ per atom, and is listed with 6 atoms in its primitive cell. On its own mesh of k-points, that structure's gap is zero in r²SCAN (a full calculation may find another magnetic order, and a gap that differs by about 1 eV).", "The Co₂P in the mixture lies 50 meV per atom below a measured form, which is in space group Pnma (COD 9009202)."]}, "run_times": {"relaxation_and_ground_state": ["The learned potential PET-OMat, first guess at the structure, which DFT may not use (3 atoms): 10 s on 4 vCPUs (AMD EPYC).", "Our DFT code, r²SCAN single point, 8 runs: from 4 s (3 atoms, 9×9×9 k-mesh, light settings) to 53 s (12 atoms, 256 k-points, spin-polarised, light settings) on 4 vCPUs (Intel Xeon), summing to 2.9 min.", "Our DFT code, r²SCAN single point, 2 runs (spin-polarised): 28 s (6 atoms, 3,456 k-points) and 59 s (12 atoms, 1,728 k-points) on 16 vCPUs (Intel Xeon).", "Our DFT code, r²SCAN relaxation, 2 runs (3 atoms, 1,024 k-points, spin-polarised, 2 steps): 11 to 12 s each on 4 vCPUs (Intel Xeon).", "Our DFT code, r²SCAN relaxation, 6 runs (spin-polarised): from 11 s (6 atoms, 490 k-points, 4 steps) to 83 s (12 atoms, 1,728 k-points, 4 steps) on 16 vCPUs (Intel Xeon), summing to 3.1 min.", "Our DFT code, r²SCAN single point (6 atoms, 512 k-points, spin-polarised, light settings): 4.4 min on 4 vCPUs (Intel Xeon).", "Our DFT code, r²SCAN single point with band energies (6 atoms, 3,456 k-points, bands at 258 k-points, spin-polarised): 49 s on 16 vCPUs (Intel Xeon).", "Our DFT code, r²SCAN single point with density of states (6 atoms, 216 k-points, 1,728-point k-mesh for the density of states, spin-polarised): 40 s on 4 vCPUs (Intel Xeon).", "Our DFT code, r²SCAN+SOC single point with density of states (6 atoms, 216 k-points, 1,728-point k-mesh for the density of states): 26 s on 16 vCPUs (Intel Xeon).", "Together these used 2.1 vCPU-hours."]}}